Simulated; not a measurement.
{"step": "Sc(Me-amd)Cp2* → Sc(CH3NC(CH3)NCH2)Cp2* + H*", "covered_by": "CH3CH(CH2)CH3*, 5 in the cell, or 2.5 a nm²", "abbreviations": {"CH3CH(CH2)CH3": "isobutyl, C4H9", "Me-amd": "N,N'-dimethylacetamidinate, C4H9N2", "Cp": "cyclopentadienyl, C5H5"}, "face": "Al₃Sc(111)", "about": "Part of a network of reactions for the thermal atomic layer deposition of Al3Sc on itself. The slab was cut from the crystal at rev-vdW-DF2's lattice (a = 4.094 Å), and is 7.3 Å thick, with its lowest 50% of atoms held and Al and Sc outermost. In rev-vdW-DF2 it had the lowest surface energy of 9 endings of 5 low-index faces that aren't polar, each in its smallest cell, at chemical potentials midway between those of the film's equilibria with its two neighbouring solids. In rev-vdW-DF2's tests of this slab with Cl, CO and an adatom, a finer k-mesh than the energies' moved an energy of adsorption by up to 0.03 eV (2.3%), a wider cell (where the site was the same) by 0.04 eV (2.8%), and more held layers by 0.11 eV (7.6%), where the percentages are of those energies' mean size.", "method": "Plane-wave PAW DFT in our DFT code. rev-vdW-DF2 made the structures and vibrations, from starts that learned potentials proposed, and r²SCAN+rVV10, optB88-vdW and RPBE are single points on those structures. optB88-vdW is close kin to rev-vdW-DF2, so their agreement shows little. RPBE has no dispersion, so it binds large fragments too weakly, to the slab and to each other. A star marks what is adsorbed. Energies are electronic, with no zero-point energy unless they say so. PET-MAD ran with D3 dispersion. The slab is Al84Sc28, with its lowest 56 atoms held, in a cell of 2.03 nm² by 27.5 Å, with a dipole correction. Its k-mesh is 2×2 shifted for structures and 2×2 shifted for energies, which are extrapolated from a Gaussian smearing of 0.2 eV. Each energy had a search for lower electronic states. rev-vdW-DF2's also tested for a magnet, and the other methods have spin only where it found one. In a bond or a structure the slab's atoms are marked (s) and the layer's (l), and z is from the slab's highest atom under the layer alone. Atoms count as bonded within 1.22 times the sum of their covalent radii plus 0.1 Å, and hollows of different stacking aren't told apart. Wavenumbers are with the slab held still, so by the reduced mass the stretch of a bond to one of its atoms is too low, by up to about half where that atom is much the lighter. The layer is held still too, so the stretch of a heavy atom's bond to one of its light atoms can be several times too low. The layer's copies are spectators, and whatever the equation names is added to them. Every structure has that same count, which stay whole on the slab but are arranged anew, and its energy is taken against the layer alone, as its own search arranged it, which needn't be the lowest way. What is added can squeeze the spectators into the rest of a small cell, which can cost more than on a wide face at this coverage. Only a metal atom that is added, bare or in a complex, may bond to spectators, and not if one of its ligands is their like. Any other bond to one counts as another species, and so as another step. Whether such a layer would form, or last at a process's temperature, isn't tested here. Each reactant and product is at its lowest found, in a cell of its own with the whole layer. But Sc(Me-amd)Cp2* was sought by landing the free molecule, so a lower form may lie behind a barrier. A path may pass through such a form, and the values still count from the given one.", "the_layer_alone_in_rev-vdW-DF2": {"copies_by_their_bonds": {"C to 1 Al and 1 Sc; H to 1 Sc": 5}}, "search": "The learned potential PET-MAD began 18 scans and 40 guesses with the bonds half made, tried tops in 80 further arrangements of the spectators, and refined the lowest. A further search put DFT's top on the clean face among the spectators. DFT tried only the lowest few paths, and a lower one may exist. Moves between sites, of the spectators too, are taken to be faster than the step.", "known_errors": ["Against 15 barriers of small molecules on Ru, Rh, Ir and NiAl, derived from measurements (three are those of functionals that match molecular beams, one of them RPBE), the mean absolute error was 0.41 eV (46% of the mean size) in rev-vdW-DF2, 0.50 (55%) in r²SCAN+rVV10, 0.35 (39%) in optB88-vdW and 0.16 (18%) in RPBE. On average rev-vdW-DF2 put the 7 from the gas 0.56 eV (77%) too low, the 5 splittings on the surface 0.29 eV (31%) too low and the 3 recombinations 0.28 eV (22%) too high. In rev-vdW-DF2, 29 differences between them of over 0.2 eV (0.87 on average) were 58% off, and 86% had the right sign. So rev-vdW-DF2 missed our pass mark (0.2 eV and 25%, with differences under 50% off and 85% right in sign). RPBE met it. Trends between faces are barely tested. No measured case had a halogen, a precursor or a large ligand, or was on Mo or a silicide.", "In all 26 whole reactions that were checked against tabulated enthalpies (of metal halides, carbonyls and RuO₄), all four methods put the way from the gaseous precursor to the film too far uphill, by a mean 1.6 to 1.9 eV a molecule (47% to 57% of the mean size). Their spread doesn't show this error, and how it's shared among the steps is unknown.", "That check is of clean faces. Among spectators only two values were checked, water's binding among O on Ru and CO's barrier to burning among O on Rh (with 0.44 of a layer, against the measured 0.5), and the mean absolute error was 0.18 eV (20% of the mean size) in rev-vdW-DF2, 0.33 (37%) in r²SCAN+rVV10, 0.18 (21%) in optB88-vdW and 0.27 (30%) in RPBE. These are too few for a pass.", "A lower arrangement may exist. A fragment that is no step's reactant has seldom had such a start.", "Of 161 random states and tops on covered faces, a search twice as long from another seed found one lower by over 0.1 eV for 29 (18%), by 1.12 eV at most, and only a higher one for 25. It found one for 1 of the 2 that had none.", "In 14 random cases with no spin in the narrower cells, VASP's r²SCAN+rVV10 gave the saddles' heights over their two ends within 0.008 eV of this program's on average (1.0% of their mean size), and 0.04 eV at worst."], "outcome": "The top is a saddle that was converged on DFT's forces, with a negative curvature along its mode. DFT relaxations from its two sides gave the structures before and after it. Those could stop at 0.05 eV/Å, so either may be a shelf and no true minimum.", "top_above_the_reactants_eV": {"covered": {"rev-vdW-DF2": 1.38, "r²SCAN+rVV10": 1.43, "optB88-vdW": 1.34, "RPBE": 1.46, "range": "0.12 eV, 9% of their mean size (0.09 eV without RPBE)"}, "clean": {"rev-vdW-DF2": 1.26, "r²SCAN+rVV10": 1.34, "optB88-vdW": 1.22, "RPBE": 1.27}}, "top_above_the_free_molecule_eV": {"covered": {"rev-vdW-DF2": 0.01, "r²SCAN+rVV10": 0.06, "optB88-vdW": -0.3, "RPBE": 2.17, "range": "2.47 eV, 389% of their mean size (0.36 eV without RPBE)", "signs": "differ"}, "clean": {"rev-vdW-DF2": 0.01, "r²SCAN+rVV10": 0.04, "optB88-vdW": -0.1, "RPBE": 1.41}}, "rise_of_the_top_from_the_clean_face_eV": {"rev-vdW-DF2": 0.0, "r²SCAN+rVV10": 0.02, "optB88-vdW": -0.21, "RPBE": 0.77, "range": "0.98 eV, 392% of their mean size (0.23 eV without RPBE)", "signs": "differ, but only by RPBE's"}, "rates": {"about": "By transition-state theory, at kT/h over the highest in free energy of the top and the two sides, with no tunnelling, diffusion or count of equivalent paths. Where two fragments meet, a constant is per site, and is to be multiplied by both coverages. The adsorbate's atoms vibrate harmonically on a rigid slab, with imaginary modes and those under 50 cm⁻¹ raised to that, which understates the entropy of what is loosely bound. They leave out the layer's own vibrations and the entropy of its arrangements. The products apart have no energy here, so no rise to them is counted.", "°C": [200, 300, 400], "forward": {"rev-vdW-DF2_zero_point_change_to_the_top_eV": -0.2, "rev-vdW-DF2_prefactor_over_the_top_at_300_°C_per_s": "2.4e+12", "log10_rate_constant_per_s": {"rev-vdW-DF2": [-0.2, 2.0, 3.6], "r²SCAN+rVV10": [-0.8, 1.6, 3.2], "optB88-vdW": [0.2, 2.4, 3.9], "RPBE": [-1.1, 1.3, 3.0], "range": [1.3, 1.1, 0.9], "range_without_RPBE": [1.0, 0.8, 0.7]}}, "from_the_gas": {"about": "Of an ideal gas that is trapped at every collision, and then either leaves or takes this step, on 15 sites a nm². It assumes a free way to where the path begins, which may be a ready hole in the layer, so the real chance may be orders of magnitude lower.", "collisions_per_site_and_s_at_10_Pa": [5000.0, 4500.0, 4200.0], "log10_chance_per_collision_if_the_way_in_is_free": {"rev-vdW-DF2": [-5.8, -5.9, -5.9], "r²SCAN+rVV10": [-6.3, -6.4, -6.3], "optB88-vdW": [-2.5, -3.2, -3.6], "RPBE": [-28.9, -24.9, -22.1], "range": [26.4, 21.7, 18.5], "range_without_RPBE": [3.8, 3.2, 2.7]}}}, "in_rev-vdW-DF2": {"apart": {"Sc(Me-amd)Cp2*": "C to 1 Sc (×5)"}, "along_the_path": {"before": {"eV_against_the_top_on_the_structures_mesh": -1.26, "parting_C2–H5_Å": 1.11, "bonded": "C to 1 Sc"}, "top": {"eV_against_the_top_on_the_structures_mesh": 0.0, "parting_C2–H5_Å": 1.89, "bonded": "H to 1 Al and 1 Sc; C to 1 Sc"}, "after": {"eV_against_the_top_on_the_structures_mesh": -0.3, "parting_C2–H5_Å": 3.1, "bonded": "H to 2 Al and 1 Sc; C to 1 Sc"}}, "at_the_top": {"bonds_to_the_slab_Å": {"H5–Al(s)": [1.82], "H5–Sc(s)": [2.23], "C19–Sc(s)": [2.79]}, "own_bonds_Å": {"Sc1–N6": 2.26, "C2–N6": 1.34, "Sc1–C7": 2.68, "N6–C7": 1.37, "C7–C8": 1.49, "Sc1–N12": 2.2, "C7–N12": 1.32, "N12–C13": 1.45, "Sc1–C17": 2.49, "Sc1–C19": 2.44, "C17–C19": 1.42, "Sc1–C21": 2.45, "C19–C21": 1.42, "Sc1–C23": 2.51, "C21–C23": 1.41, "Sc1–C25": 2.53, "C17–C25": 1.42, "C23–C25": 1.42, "Sc1–C27": 2.48, "Sc1–C29": 2.48, "C27–C29": 1.42, "Sc1–C31": 2.47, "C29–C31": 1.42, "Sc1–C33": 2.49, "C31–C33": 1.42, "Sc1–C35": 2.49, "C27–C35": 1.42, "C33–C35": 1.42}, "bader_charge_e": -0.47, "bader_charges_e": {"Sc1": 1.78, "C2": 0.47, "N6": -1.24, "C7": 0.96, "C8": 0.0, "N12": -1.19, "C13": 0.36, "C17": -0.14, "C19": -0.26, "C21": -0.14, "C23": -0.14, "C25": -0.13, "C27": -0.17, "C29": -0.14, "C31": -0.16, "C33": -0.13, "C35": -0.13}, "work_function_eV": {"the_layer_alone": 3.83, "with_it": 3.25}, "wavenumbers_cm-1": "605i 36 37 41 45 53 55 63 77 89 98 109 129 145 185 193 212 219 240 243 257 269 292 303 336 349 360 402 454 523 557 566 597 606 607 610 692 763 771 773 777 785 799 828 829 830 834 835 873 873 875 910 937 951 990 1006 1006 1008 1008 1036 1047 1051 1054 1074 1083 1100 1122 1123 1126 1155 1230 1249 1282 1348 1350 1354 1356 1361 1365 1397 1413 1416 1418 1419 1428 1431 1443 1449 1462 1533 2881 2896 2908 2946 2973 2990 3008 3058 3090 3108 3118 3121 3125 3130 3135 3136 3140 3149", "to_the_nearest_spectators_Å": ["H32–H(l) 2.12", "H22–H(l) 2.13", "H9–H(l) 2.27"], "structure_Å": "Sc1 0.00 0.00 4.73; C2 2.40 1.66 2.90; H3 1.73 2.43 2.53; H4 3.47 1.92 2.96; H5 2.73 1.15 1.11; N6 1.88 0.71 3.68; C7 2.64 -0.22 4.34; C8 4.12 -0.28 4.16; H9 4.57 -1.11 4.72; H10 4.58 0.66 4.51; H11 4.38 -0.38 3.09; N12 1.92 -1.00 5.13; C13 2.52 -2.03 5.95; H14 1.73 -2.61 6.44; H15 3.14 -2.73 5.37; H16 3.16 -1.60 6.75; C17 -2.00 -0.33 3.28; H18 -2.74 0.47 3.19; C19 -0.83 -0.46 2.49; H20 -0.43 0.31 1.81; C21 -0.14 -1.63 2.91; H22 0.83 -1.96 2.54; C23 -0.89 -2.22 3.96; H24 -0.63 -3.13 4.49; C25 -2.03 -1.41 4.19; H26 -2.81 -1.60 4.93; C27 -0.94 0.41 6.98; H28 -1.35 -0.42 7.55; C29 -1.65 1.25 6.09; H30 -2.71 1.17 5.84; C31 -0.75 2.20 5.56; H32 -0.98 2.97 4.83; C33 0.53 1.97 6.15; H34 1.43 2.54 5.94; C35 0.41 0.87 7.03; H36 1.21 0.44 7.63; Sc(s) 4.45 1.33 -0.30; Al(s) 1.76 0.35 -0.22; Sc(s) -0.96 -0.58 -0.29; H(l) -0.88 5.04 4.39; H(l) 0.99 -4.05 2.17; H(l) 5.40 -2.98 3.75"}}, "notes": ["In RPBE the reactant lies above the free molecule at this structure, so barriers and rates from that state mean little there."], "doubts": ["The barrier to getting through the layer from the gas has no estimate here, and may be what limits this step."], "run_times": ["a search for a fragment's layers with the learned potential PET-MAD (268 atoms): 8,080 s on 16 vCPUs (Intel Xeon).", "anneals by molecular dynamics, and relaxations with a learned potential, and not DFT (177 atoms): 40 s on one shared H100.", "relaxations with a learned potential, and not DFT (177 atoms): 1 s on one shared H100.", "rev-vdW-DF2 relaxation of a slab in our DFT code, 4 runs (177 atoms): 186 to 305 s each on 16 vCPUs (AMD EPYC, Intel Xeon).", "rev-vdW-DF2 single point on a slab in our DFT code, with a search for lower electronic states, 4 runs (177 to 213 atoms): 93 to 324 s each on 16 vCPUs (AMD EPYC, Intel Xeon).", "a search for a fragment's poses with the learned potential PET-MAD (148 atoms): 2,035 s on 16 vCPUs (AMD EPYC).", "a search for a step's saddles with the learned potential PET-MAD, 3 runs (148 to 213 atoms): 1,645 to 3,579 s each on 16 vCPUs (AMD EPYC, Intel Xeon).", "a search for a fragment's poses among spectators with the learned potential PET-MAD (213 atoms): 1,321 s on 16 vCPUs (AMD EPYC).", "rev-vdW-DF2 search for a saddle and its ends in our DFT code, with the learned potential PET-MAD choosing the steps, 3 runs (213 atoms): 1,056 to 2,778 s each on 16 vCPUs (AMD EPYC).", "r²SCAN+rVV10 single point on a slab in our DFT code, with a search for lower electronic states, 2 runs (177 to 213 atoms): 128 to 378 s each on 16 vCPUs (AMD EPYC, Intel Xeon).", "optB88-vdW single point on a slab in our DFT code, with a search for lower electronic states, 2 runs (177 to 213 atoms): 68 to 79 s each on 16 vCPUs (AMD EPYC, Intel Xeon).", "RPBE single point on a slab in our DFT code, with a search for lower electronic states, 2 runs (177 to 213 atoms): 58 to 74 s each on 16 vCPUs (Intel Xeon).", "rev-vdW-DF2 force constants of an adsorbate by finite differences in our DFT code, 6 runs (213 atoms): 1,022 to 2,978 s each on 16 vCPUs (AMD EPYC, Intel Xeon)."]}